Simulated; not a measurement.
{"formula": "Mg3MoO6", "space_group": "R-3", "property": "Seebeck coefficient against doping and temperature", "of": {"carriers": "electrons"}, "method": {"name": "Boltzmann equation at a constant relaxation time, on HSE06's bands with spin–orbit coupling, as our own script fitted them to its levels and r²SCAN's", "program": "The DFT code and BoltzTraP2 26.3.1", "known_error": "In our only tests with gaps over 1 eV in r²SCAN, on three oxides and TiCoSb, whose gaps reach 2.2 eV, it fell short of all 14 measured coefficients, typically by a third."}, "notes": ["BoltzTraP2 interpolated the bands from 148 k-points that symmetry leaves distinct, and misses further points near the edges by about 2 meV.", "Each mass is that of one parabolic band with as many electrons and the same conductivity or Seebeck coefficient.", "The values without an axis are for grains of all orientations side by side.", "While one sign of carrier conducts, the coefficient depends on how the relaxation time changes with energy, and not on its length. The second set of values has scattering in proportion to the density of states, which in doped crystals missed measurements by more, nearly always falling short, and sometimes had the wrong sign.", "Doping only moves the Fermi level in the static crystal's bands, which is crude at 10²¹ per cm³. Phonon drag and polarons are left out, and whether the crystal can be so doped or so heated isn't calculated.", "The remaining notes are on the crystal's structure and ground state.", "The gap in r²SCAN is typically 20 to 30% too narrow, by our tests."], "caution": "Some of these results are doubtful; see the notes after them.", "structure": {"cell": {"a": 8.607, "c": 10.115}, "sites": [["Mg", "18f", 0.0429, 0.2701, 0.2063], ["Mo", "3a", 0, 0, 0], ["Mo", "3b", 0, 0, 0.5], ["O", "18f", 0.0214, 0.1865, 0.8861], ["O", "18f", 0.0241, 0.1975, 0.3971]], "relaxed_in": "r²SCAN", "starting_structure": "a calculated one from the Alexandria database"}, "values": {"net_doping_per_cm3": [1e+18, 1e+19, 1e+20, 1e+21], "seebeck_coefficient_microvolt_per_K": {"300 K": [-740, -542, -345, -161], "600 K": [-813, -615, -417, -221], "900 K": [-845, -646, -448, -249]}, "seebeck_coefficient_with_scattering_by_density_of_states_microvolt_per_K": {"300 K": [-668, -470, -274, -99], "600 K": [-771, -572, -375, -185], "900 K": [-819, -620, -422, -227]}, "seebeck_coefficient_by_axis_microvolt_per_K": {"a": {"300 K": [-729, -531, -334, -147], "600 K": [-800, -602, -404, -208], "900 K": [-836, -638, -440, -242]}, "c": {"300 K": [-760, -562, -366, -183], "600 K": [-831, -633, -434, -237], "900 K": [-855, -656, -458, -258]}}, "conductivity_over_relaxation_time_1e18_per_ohm_m_s": {"300 K": [0.0088, 0.087, 0.86, 7.4], "600 K": [0.0054, 0.054, 0.54, 4.9], "900 K": [0.0039, 0.039, 0.39, 3.7]}, "conductivity_over_relaxation_time_by_axis_1e18_per_ohm_m_s": {"a": {"300 K": [0.0084, 0.084, 0.82, 6.8], "600 K": [0.0047, 0.046, 0.46, 4.1], "900 K": [0.0032, 0.032, 0.32, 3.0]}, "c": {"300 K": [0.0095, 0.095, 0.94, 8.6], "600 K": [0.0069, 0.069, 0.69, 6.5], "900 K": [0.0054, 0.054, 0.54, 5.2]}}, "fermi_level_above_the_conduction_band_bottom_eV": {"300 K": [-0.16, -0.1, -0.04, 0.03], "600 K": [-0.39, -0.27, -0.15, -0.02], "900 K": [-0.63, -0.45, -0.27, -0.09]}, "conductivity_mass_in_electron_masses": {"300 K": [3.2, 3.2, 3.3, 3.8], "600 K": [5.2, 5.2, 5.3, 5.7], "900 K": [7.1, 7.1, 7.2, 7.6]}, "seebeck_mass_in_electron_masses": {"300 K": [6.8, 6.8, 6.8, 6.8], "600 K": [6.0, 6.0, 5.9, 5.7], "900 K": [5.1, 5.1, 5.0, 4.9]}, "highest_power_factor_over_relaxation_time_1e10_W_per_m_K2_s": {"300 K": 19, "600 K": 24, "900 K": 23}, "doping_at_that_power_factor_per_cm3": {"300 K": 9e+20, "600 K": 1e+21, "900 K": 1e+21}, "seebeck_coefficient_at_that_power_factor_microvolt_per_K": {"300 K": -172, "600 K": -221, "900 K": -249}, "gap_of_these_bands_eV": 3.81}, "ground_state": {"method": "r²SCAN", "program": "dft", "energy_above_hull_meV_per_atom": 61, "magnetic_order": "none"}, "notes_on_the_results": {"notes": ["The bands are r²SCAN's, corrected by a fit to HSE06's own levels at 36 k-points. Near the edges the fit misses a point that is left out of it by about 2 meV, on average.", "The bands have a gap of 3.81 eV, against a gap of 2.80 eV in r²SCAN with spin–orbit coupling.", "Within 0.3 eV of their bottom, the conduction bands have minima at the zone-boundary point k = (0.5, 0.5, 0) (3 valleys), at Γ (one valley, 0.07 eV higher), at the zone-boundary point k = (0.5, 0.5, 0) (3 valleys, 0.08 eV higher), at Γ (one valley, 0.16 eV higher) and further off at other points. Here k is in the reciprocal axes of the conventional cell. Valleys with a barrier of under 15 meV between them count as one.", "The highest power factor is sought among the dopings of 10¹⁷ to 10²¹ per cm³ that give the coefficient the carriers' own sign, and leave the Fermi level within 0.5 eV of the gap. At 600 and 900 K it is still rising at one of those limits.", "The remaining notes are on the crystal's structure and ground state.", "Another structure of this formula, one from Alexandria in space group R3, lies 17 meV per atom below the crystal."]}, "run_times": {"this_property": ["r²SCAN+SOC single point with band energies, 5 runs (20 atoms, 54 k-points): from 10 s (bands at 6 k-points) to 24 s (bands at 73 k-points) on 16 vCPUs (AMD EPYC), summing to 86 s.", "Gaussian-process model of a hybrid's correction to the bands, 3 runs: 1 to 2 s each on 4 vCPUs (AMD EPYC), summing to 5 s.", "HSE06+SOC single point with band energies, 3 runs (20 atoms, 3×3×3 k-mesh, light settings): from 2.3 min (bands at 9 k-points) to 2.5 min (bands at 12 k-points) on 16 vCPUs (AMD EPYC), summing to 7.2 min.", "BoltzTraP2, band interpolation and Boltzmann transport (20 atoms, 20 bands, 148 irreducible k-points): 6 s on 4 vCPUs (AMD EPYC).", "BoltzTraP2, band interpolation and search for valleys (20 atoms, 20 bands, 148 irreducible k-points): 3 s on 4 vCPUs (AMD EPYC).", "Together these used 2.3 vCPU-hours."]}}